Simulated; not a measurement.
{"formula": "ZrV2O7", "space_group": "Pa-3", "property": "Seebeck coefficient against doping and temperature", "of": {"carriers": "electrons"}, "method": {"name": "Boltzmann equation at a constant relaxation time, on r²SCAN's bands with spin–orbit coupling", "program": "The DFT code and BoltzTraP2 26.3.1", "known_error": "In our only tests with gaps over 1 eV in r²SCAN, on three oxides and TiCoSb, whose gaps reach 2.2 eV, it fell short of all 14 measured coefficients, typically by a third. Our checks add no k-points between the lines that a note describes, so a value can occasionally be off by several times what they show, above all where many bands cross near an edge, as in a supercell."}, "notes": ["Each mass is that of one parabolic band with as many electrons and the same conductivity or Seebeck coefficient.", "While one sign of carrier conducts, the coefficient depends on how the relaxation time changes with energy, and not on its length. The second set of values has scattering in proportion to the density of states, which in doped crystals missed measurements by more, nearly always falling short, and sometimes had the wrong sign.", "The highest power factor is sought among the dopings of 10¹⁷ to 10²¹ per cm³ that give the coefficient the carriers' own sign, and leave the Fermi level within 0.5 eV of the gap.", "Doping only moves the Fermi level in the static crystal's bands, which is crude at 10²¹ per cm³. Phonon drag and polarons are left out, and whether the crystal can be so doped or so heated isn't calculated.", "The remaining notes are on the crystal's structure and ground state.", "In our tests on thirteen oxides of pentavalent V, the gap in r²SCAN was from 13% narrower than the measured one to 30% wider, and more often wider."], "values": {"net_doping_per_cm3": [1e+18, 1e+19, 1e+20, 1e+21], "seebeck_coefficient_microvolt_per_K": {"300 K": [-579, -382, -194, -62], "600 K": [-673, -475, -280, -111], "900 K": [-724, -526, -329, -145]}, "seebeck_coefficient_with_scattering_by_density_of_states_microvolt_per_K": {"300 K": [-527, -330, -146, -22], "600 K": [-614, -416, -222, -62], "900 K": [-666, -468, -272, -95]}, "conductivity_over_relaxation_time_1e18_per_ohm_m_s": {"300 K": [0.028, 0.28, 2.8, 23], "600 K": [0.025, 0.25, 2.4, 21], "900 K": [0.022, 0.22, 2.1, 18]}, "fermi_level_above_the_conduction_band_bottom_eV": {"300 K": [-0.11, -0.05, 0.02, 0.16], "600 K": [-0.28, -0.16, -0.03, 0.14], "900 K": [-0.47, -0.29, -0.11, 0.11]}, "conductivity_mass_in_electron_masses": {"300 K": [0.99, 1.0, 1.0, 1.2], "600 K": [1.1, 1.1, 1.2, 1.4], "900 K": [1.3, 1.3, 1.3, 1.5]}, "seebeck_mass_in_electron_masses": {"300 K": [1.9, 1.9, 2.0, 2.1], "600 K": [2.0, 2.0, 2.0, 2.0], "900 K": [2.0, 2.0, 2.0, 1.9]}, "highest_power_factor_over_relaxation_time_1e10_W_per_m_K2_s": {"300 K": 11, "600 K": 28, "900 K": 40}, "doping_at_that_power_factor_per_cm3": {"300 K": 2e+20, "600 K": 5e+20, "900 K": 7e+20}, "seebeck_coefficient_at_that_power_factor_microvolt_per_K": {"300 K": -137, "600 K": -151, "900 K": -171}, "gap_of_these_bands_eV": 2.98}, "structure": {"cell": {"a": 8.914}, "sites": [["Zr", "4a", 0, 0, 0], ["V", "8c", 0.3858, 0.3858, 0.3858], ["O", "4b", 0.5, 0.5, 0.5], ["O", "24d", 0.0636, 0.7051, 0.4082]], "relaxed_in": "r²SCAN", "starting_structure": "a calculated one from the Materials Project"}, "ground_state": {"method": "r²SCAN", "program": "dft", "energy_above_hull_meV_per_atom": 0, "magnetic_order": "none"}, "notes_on_the_results": {"notes": ["The bands have a gap of 2.98 eV, against a gap of 2.98 eV without spin–orbit coupling.", "Within 0.3 eV of their bottom, the conduction bands have minima at Γ (one valley, shared by 3 bands).", "The sums count the calculated bands' states within 1.2 eV of the band edges, with BoltzTraP2's limit on the Fermi function's argument (fd._FD_XMAX) set to 60. For the second set, our script finds the mean squared velocity at each energy in bins of 0.005 meV, on up to eight randomly shifted k-meshes.", "BoltzTraP2 interpolated the bands from 99 k-points that symmetry leaves distinct, and misses further points near the edges by about 1 meV. The crystal's lattice planes lie up to 8.9 Å apart, so each k-point near a band edge was put on a line of 12 across the zone, at right angles to those planes. As a check, the sums were repeated with lines of half as many, with other random shifts. That changes the given tables of Seebeck coefficients and conductivities by 1% or less, with a coefficient's size taken as at least 86 μV/K and at most 500."]}, "run_times": {"this_property": ["r²SCAN+SOC single point with band energies, 3 runs (40 atoms, 3×3×3 k-mesh): from 29 s (bands at 8 k-points) to 7.0 min (bands at 80 k-points) on 16 vCPUs, summing to 8.8 min.", "BoltzTraP2, band interpolation and Boltzmann transport, 2 runs (40 atoms, 36 bands): 14 s (35 irreducible k-points) and 15 s (99 irreducible k-points) on 4 vCPUs (AMD EPYC).", "BoltzTraP2, band interpolation and search for valleys (40 atoms, 36 bands, 25 irreducible k-points): 2 s on 4 vCPUs (Intel Xeon).", "Together these used 2.4 vCPU-hours."]}}